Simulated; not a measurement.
{"formula": "Ir2S3", "space_group": "Pbcn", "property": "relaxed structure and ground state", "method": {"name": "LAK", "program": "VASP 6.6.1", "in_general": "The crystal is relaxed with density functional theory in VASP, a plane-wave PAW code, using LAK, a meta-GGA functional, with spin. DFT starts from a learned potential's guess (PET-MAD or PET-OMat) where that lies near the starting structure, and from the starting structure too where the guess goes far. A few collinear magnetic orders are tried wherever a moment survives, and the relaxation keeps the starting symmetry unless such an order lowers it. All this is at 0 K, for perfectly ordered crystals, without zero-point energy, spin–orbit coupling, a Hubbard U or long-range dispersion forces. VASP gives the energies, forces and stresses, and our own optimiser moves the atoms and the cell, with the stress corrected for the finite cutoff."}, "values": {"volume_Å3_per_atom": 16.36, "density_g_per_cm3": 9.76, "formation_energy_eV_per_atom": -0.49, "band_gap_eV": 1.27, "least_direct_gap_eV": 1.3, "magnetic_order": "none"}, "structure": {"cell": {"a": 8.606, "b": 6.088, "c": 6.243}, "sites": [["Ir", "8d", 0.1065, 0.2492, 0.0296], ["S", "4c", 0, 0.546, 0.25], ["S", "8d", 0.1496, 0.109, 0.391]], "relaxed_in": "LAK", "starting_structure": "a calculated one from the Materials Project", "before_relaxation": {"space_group": "Pbcn", "cell": {"a": 8.514, "b": 6.04, "c": 6.175}, "sites": [["Ir", "8d", 0.108, 0.2492, 0.0296], ["S", "4c", 0, 0.5447, 0.25], ["S", "8d", 0.1501, 0.1094, 0.3911]]}}, "notes_on_the_results": {"notes": ["Relaxed Ir₂S₃: space group Pbcn, 20 atoms in the primitive cell, 16.36 Å³ per atom, 9.76 g/cm³", "Neighbours: Ir has 6 S at 2.33 to 2.45 Å [IrS₆ octahedron, angles 78 to 109°]. S1 has 4 Ir (2 at 2.33 and 2 at 2.45 Å). S2 has 4 Ir at 2.38 to 2.44 Å. The shortest Ir–Ir distance is 3.31 Å.", "Formation energy: −0.490 eV per atom, from fcc Ir (space group Fm-3m) and orthorhombic S₈ (space group Fddd).", "Magnetism: no moments survive from a start with parallel spins.", "Band gap (LAK): 1.27 eV, indirect, from Γ to a point near k = (0, 0.22, 0). At their nearest, the two edges' k-points lie 0.23 Å⁻¹ apart. The least direct gap is 1.30 eV, at Γ. Here k is in the reciprocal axes of the conventional cell."]}, "run_times": {"this_calculation": ["VASP, LAK single point (20 atoms, 3×3×3 k-mesh, spin-polarised, light settings): 6.4 min on 4 vCPUs (Intel Xeon).", "VASP, LAK single point (20 atoms, 72 k-points): 3.9 min on 16 vCPUs (AMD EPYC).", "The learned potential PET-OMat, finite-difference Hessian to precondition DFT's relaxation (20 atoms): 9 s on 4 vCPUs (Intel Xeon).", "VASP, LAK relaxation (20 atoms, 3×3×3 k-mesh, 4 steps): 6.6 min on 16 vCPUs (AMD EPYC).", "VASP, LAK single point with band energies (20 atoms, 36 k-points, bands at 111 k-points): 10 min on 16 vCPUs (Intel Xeon).", "Together these used 6.0 vCPU-hours."]}}